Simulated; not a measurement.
{"series": "A metal's adatom takes a ligand from the terrace and desorbs (the metal and its face: Al on NiAl(110); the element that it takes: Cl; the atoms of that element that it already has: 2; its other ligands, which are O atoms: 0)", "what_changes": "the atoms of that element on the cell's terrace", "about": "These values are gathered from the members' own records, and the series may have further members that aren't given here. A pair of members is compared in the methods that have both. The methods disagree on it if two put it in opposite orders, each by more than any stated margin, and it's otherwise too close to tell if one is within that margin. Signs are counted likewise. A percentage is null where the mean size is within the margin. Agreement between methods doesn't show that they're right.", "quantities": [{"quantity": "the barrier to the ligand's uptake, from the lowest earlier minimum, in eV", "methods_and_checks": ["Plane-wave PAW DFT on slabs in the DFT code, with no zero-point terms. A learned potential proposed the structures, r²SCAN+rVV10 converged them, and any other method is a single point on those. This sort of step hasn't been checked against measurements. In a related check of 14 measured bonds of H, O, Cl and I atoms to metals, r²SCAN+rVV10 overbound by a mean 12% (28% in the four with a halogen), where RPBE erred by 5%. RPBE has no dispersion term, so can put a state that dispersion binds, as it does a large adsorbed molecule, far too high. The methods' agreement is therefore also counted without it. Each member's path starts from just one arrangement. So a difference of several tenths of an eV, or as much as a barrier itself, may only reflect the side from which the ligand comes, or a missed path."], "members": [{"member": "1", "note": "The barrier counts from before a move of 1.4 Å to the path's start, whose own saddle wasn't located. Its path ends 0.23 eV above the lowest adsorbed product found. ", "r²SCAN+rVV10": 0.26, "rev-vdW-DF2": 0.17, "RPBE": 0.13}, {"member": "4", "note": "It counts from a form of the surface 0.13 eV below the prepared one.", "r²SCAN+rVV10": 0.4, "rev-vdW-DF2": 0.42, "RPBE": 0.43}, {"member": "6", "note": "A path with no barrier was found."}], "agreement": {"margin": 0.03, "all methods but RPBE": {"on_each_member's_sign": {"agree": 2, "disagree": 0}, "on_each_pair's_order": {"agree": 1, "disagree": 0}}, "all methods": {"on_each_member's_sign": {"agree": 2, "disagree": 0}, "on_each_pair's_order": {"agree": 1, "disagree": 0}}, "rev-vdW-DF2 against r²SCAN+rVV10": {"on_each_member's_sign": {"agree": 2, "disagree": 0}, "on_each_pair's_order": {"agree": 1, "disagree": 0}, "mean_difference": -0.035, "mean_absolute_difference_as_percent_of_the_mean_size": 16.7, "mean_absolute_difference_in_changes_between_members_as_percent_of_their_mean_size": 78.6}, "RPBE against r²SCAN+rVV10": {"on_each_member's_sign": {"agree": 2, "disagree": 0}, "on_each_pair's_order": {"agree": 1, "disagree": 0}, "mean_difference": -0.05, "mean_absolute_difference_as_percent_of_the_mean_size": 24.2, "mean_absolute_difference_in_changes_between_members_as_percent_of_their_mean_size": 114.3}}}, {"quantity": "the reaction energy of the ligand's uptake, to the lowest adsorbed product found, in eV", "methods_and_checks": ["Plane-wave PAW DFT on slabs in the DFT code, with no zero-point terms. A learned potential proposed the structures, r²SCAN+rVV10 converged them, and any other method is a single point on those. This sort of step hasn't been checked against measurements. In a related check of 14 measured bonds of H, O, Cl and I atoms to metals, r²SCAN+rVV10 overbound by a mean 12% (28% in the four with a halogen), where RPBE erred by 5%. RPBE has no dispersion term, so can put a state that dispersion binds, as it does a large adsorbed molecule, far too high. The methods' agreement is therefore also counted without it."], "members": [{"member": "1", "r²SCAN+rVV10": -0.1, "rev-vdW-DF2": -0.22, "RPBE": -0.38}, {"member": "4", "note": "It counts from a form of the surface 0.13 eV below the prepared one.", "r²SCAN+rVV10": -0.03, "rev-vdW-DF2": -0.08, "RPBE": -0.16}, {"member": "6", "note": "Its own record lists a doubt.", "r²SCAN+rVV10": -0.6, "rev-vdW-DF2": -0.58, "RPBE": -0.6}], "agreement": {"margin": 0.03, "all methods but RPBE": {"on_each_member's_sign": {"agree": 2, "disagree": 0, "too_close_to_tell": 1}, "on_each_pair's_order": {"agree": 3, "disagree": 0}}, "all methods": {"on_each_member's_sign": {"agree": 2, "disagree": 0, "too_close_to_tell": 1}, "on_each_pair's_order": {"agree": 3, "disagree": 0}}, "rev-vdW-DF2 against r²SCAN+rVV10": {"on_each_member's_sign": {"agree": 2, "disagree": 0, "too_close_to_tell": 1}, "on_each_pair's_order": {"agree": 3, "disagree": 0}, "mean_difference": -0.05, "mean_absolute_difference_as_percent_of_the_mean_size": 26.0, "mean_absolute_difference_in_changes_between_members_as_percent_of_their_mean_size": 24.6}, "RPBE against r²SCAN+rVV10": {"on_each_member's_sign": {"agree": 2, "disagree": 0, "too_close_to_tell": 1}, "on_each_pair's_order": {"agree": 3, "disagree": 0}, "mean_difference": -0.137, "mean_absolute_difference_as_percent_of_the_mean_size": 56.2, "mean_absolute_difference_in_changes_between_members_as_percent_of_their_mean_size": 49.1}}}, {"quantity": "the desorption energy of the lowest adsorbed product found, in eV", "methods_and_checks": ["Plane-wave PAW DFT on slabs in the DFT code, with no zero-point terms. A learned potential proposed the structures, r²SCAN+rVV10 converged them, and any other method is a single point on those. This sort of step hasn't been checked against measurements. In a related check of 14 measured bonds of H, O, Cl and I atoms to metals, r²SCAN+rVV10 overbound by a mean 12% (28% in the four with a halogen), where RPBE erred by 5%. RPBE has no dispersion term, so can put a state that dispersion binds, as it does a large adsorbed molecule, far too high. The methods' agreement is therefore also counted without it."], "members": [{"member": "1", "r²SCAN+rVV10": 1.82, "rev-vdW-DF2": 1.67, "RPBE": 0.74}, {"member": "4", "r²SCAN+rVV10": 2.15, "rev-vdW-DF2": 1.99, "RPBE": 0.89}, {"member": "6", "note": "Its own record lists a doubt.", "r²SCAN+rVV10": 2.28, "rev-vdW-DF2": 1.99, "RPBE": 0.6}], "agreement": {"margin": 0.03, "all methods but RPBE": {"on_each_member's_sign": {"agree": 3, "disagree": 0}, "on_each_pair's_order": {"agree": 2, "disagree": 0, "too_close_to_tell": 1}}, "all methods": {"on_each_member's_sign": {"agree": 3, "disagree": 0}, "on_each_pair's_order": {"agree": 1, "disagree": 2}}, "rev-vdW-DF2 against r²SCAN+rVV10": {"on_each_member's_sign": {"agree": 3, "disagree": 0}, "on_each_pair's_order": {"agree": 2, "disagree": 0, "too_close_to_tell": 1}, "mean_difference": -0.2, "mean_absolute_difference_as_percent_of_the_mean_size": 9.6, "mean_absolute_difference_in_changes_between_members_as_percent_of_their_mean_size": 30.4}, "RPBE against r²SCAN+rVV10": {"on_each_member's_sign": {"agree": 3, "disagree": 0}, "on_each_pair's_order": {"agree": 1, "disagree": 2}, "mean_difference": -1.34, "mean_absolute_difference_as_percent_of_the_mean_size": 64.3, "mean_absolute_difference_in_changes_between_members_as_percent_of_their_mean_size": 130.4}}}, {"quantity": "the reaction energy, to the product in the gas, in eV", "methods_and_checks": ["Plane-wave PAW DFT on slabs in the DFT code, with no zero-point terms. A learned potential proposed the structures, r²SCAN+rVV10 converged them, and any other method is a single point on those. This sort of step hasn't been checked against measurements. In a related check of 14 measured bonds of H, O, Cl and I atoms to metals, r²SCAN+rVV10 overbound by a mean 12% (28% in the four with a halogen), where RPBE erred by 5%. RPBE has no dispersion term, so can put a state that dispersion binds, as it does a large adsorbed molecule, far too high. The methods' agreement is therefore also counted without it."], "members": [{"member": "1", "r²SCAN+rVV10": 1.72, "rev-vdW-DF2": 1.44, "RPBE": 0.36}, {"member": "4", "note": "It counts from a form of the surface 0.13 eV below the prepared one.", "r²SCAN+rVV10": 2.13, "rev-vdW-DF2": 1.91, "RPBE": 0.73}, {"member": "6", "note": "Its own record lists a doubt.", "r²SCAN+rVV10": 1.68, "rev-vdW-DF2": 1.41, "RPBE": 0.0}], "agreement": {"margin": 0.03, "all methods but RPBE": {"on_each_member's_sign": {"agree": 3, "disagree": 0}, "on_each_pair's_order": {"agree": 2, "disagree": 0, "too_close_to_tell": 1}}, "all methods": {"on_each_member's_sign": {"agree": 2, "disagree": 0, "too_close_to_tell": 1}, "on_each_pair's_order": {"agree": 2, "disagree": 0, "too_close_to_tell": 1}}, "rev-vdW-DF2 against r²SCAN+rVV10": {"on_each_member's_sign": {"agree": 3, "disagree": 0}, "on_each_pair's_order": {"agree": 2, "disagree": 0, "too_close_to_tell": 1}, "mean_difference": -0.257, "mean_absolute_difference_as_percent_of_the_mean_size": 13.9, "mean_absolute_difference_in_changes_between_members_as_percent_of_their_mean_size": 13.3}, "RPBE against r²SCAN+rVV10": {"on_each_member's_sign": {"agree": 2, "disagree": 0, "too_close_to_tell": 1}, "on_each_pair's_order": {"agree": 3, "disagree": 0}, "mean_difference": -1.48, "mean_absolute_difference_as_percent_of_the_mean_size": 80.3, "mean_absolute_difference_in_changes_between_members_as_percent_of_their_mean_size": 71.1}}}]}